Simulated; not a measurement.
{"formula": "CaCrO4", "space_group": "Cmcm", "property": "Seebeck coefficient against doping and temperature", "of": {"carriers": "holes"}, "method": {"name": "Boltzmann equation at a constant relaxation time, on HSE06's bands with spin–orbit coupling, as our own script fitted them to its levels and r²SCAN's", "program": "The DFT code and BoltzTraP2 26.3.1", "known_error": "In our only tests with gaps over 1 eV in r²SCAN, on three oxides and TiCoSb, whose gaps reach 2.2 eV, it fell short of all 14 measured coefficients, typically by a third."}, "notes": ["BoltzTraP2 interpolated the bands from 111 k-points that symmetry leaves distinct, and misses further points near the edges by about 1 meV.", "Each mass is that of one parabolic band with as many holes and the same conductivity or Seebeck coefficient.", "While one sign of carrier conducts, the coefficient depends on how the relaxation time changes with energy, and not on its length. The second set of values has scattering in proportion to the density of states, which in doped crystals missed measurements by more, nearly always falling short, and sometimes had the wrong sign.", "Doping only moves the Fermi level in the static crystal's bands, which is crude at 10²¹ per cm³. Phonon drag and polarons are left out, and whether the crystal can be so doped or so heated isn't calculated.", "The remaining notes are on the crystal's structure and ground state.", "In a chromate or an alkali metal's vanadate, the gap in r²SCAN can be too wide, as four were by 15 to 23% in our tests."], "caution": "Some of these results are doubtful; see the notes after them.", "structure": {"cell": {"a": 5.674, "b": 8.735, "c": 7.357}, "sites": [["Ca", "4a", 0, 0, 0], ["Cr", "4c", 0, 0.3657, 0.25], ["O", "8f", 0, 0.2611, 0.0689], ["O", "8g", 0.2416, 0.474, 0.25]], "relaxed_in": "r²SCAN", "starting_structure": "a guess, made by putting other elements into another crystal's structure, and relaxing or resizing it with learned potentials"}, "values": {"net_doping_per_cm3": [1e+18, 1e+19, 1e+20, 1e+21], "seebeck_coefficient_microvolt_per_K": {"300 K": [694, 496, 298, 114], "600 K": [764, 566, 368, 174], "900 K": [804, 605, 407, 211]}, "seebeck_coefficient_with_scattering_by_density_of_states_microvolt_per_K": {"300 K": [664, 466, 269, 90], "600 K": [735, 536, 338, 146], "900 K": [771, 573, 375, 178]}, "seebeck_coefficient_by_axis_microvolt_per_K": {"a": {"300 K": [691, 493, 296, 112], "600 K": [763, 564, 367, 174], "900 K": [801, 603, 404, 208]}, "b": {"300 K": [704, 506, 309, 123], "600 K": [770, 572, 374, 178], "900 K": [805, 606, 408, 210]}, "c": {"300 K": [690, 491, 293, 93], "600 K": [759, 560, 363, 175], "900 K": [855, 657, 460, 280]}}, "conductivity_over_relaxation_time_1e18_per_ohm_m_s": {"300 K": [0.012, 0.12, 1.2, 11], "600 K": [0.011, 0.11, 1.0, 9.9], "900 K": [0.0089, 0.089, 0.88, 8.3]}, "conductivity_over_relaxation_time_by_axis_1e18_per_ohm_m_s": {"a": {"300 K": [0.028, 0.28, 2.8, 25], "600 K": [0.024, 0.24, 2.4, 23], "900 K": [0.02, 0.2, 2.0, 19]}, "b": {"300 K": [0.0067, 0.067, 0.67, 6.7], "600 K": [0.0064, 0.064, 0.63, 6.2], "900 K": [0.0054, 0.054, 0.54, 5.1]}, "c": {"300 K": [0.0013, 0.013, 0.13, 1.1], "600 K": [0.001, 0.01, 0.1, 0.9], "900 K": [0.00094, 0.0094, 0.094, 0.9]}}, "fermi_level_below_the_valence_band_top_eV": {"300 K": [-0.15, -0.09, -0.03, 0.06], "600 K": [-0.35, -0.23, -0.11, 0.03], "900 K": [-0.57, -0.39, -0.21, -0.02]}, "conductivity_mass_in_electron_masses": {"300 K": [2.4, 2.4, 2.4, 2.5], "600 K": [2.7, 2.7, 2.7, 2.9], "900 K": [3.2, 3.2, 3.2, 3.4]}, "seebeck_mass_in_electron_masses": {"300 K": [4.7, 4.7, 4.7, 4.2], "600 K": [4.1, 4.1, 4.0, 3.8], "900 K": [3.7, 3.7, 3.7, 3.5]}, "highest_power_factor_over_relaxation_time_1e10_W_per_m_K2_s": {"300 K": 16, "600 K": 30, "900 K": 37}, "doping_at_that_power_factor_per_cm3": {"300 K": 5e+20, "600 K": 1e+21, "900 K": 1e+21}, "seebeck_coefficient_at_that_power_factor_microvolt_per_K": {"300 K": 162, "600 K": 174, "900 K": 211}, "gap_of_these_bands_eV": 4.18}, "ground_state": {"method": "r²SCAN", "program": "dft", "energy_above_hull_meV_per_atom": 41, "magnetic_order": "none"}, "notes_on_the_results": {"notes": ["The bands are r²SCAN's, corrected by a fit to HSE06's own levels at 46 k-points. Near the edges the fit misses a point that is left out of it by about 2 meV, on average.", "The bands have a gap of 4.18 eV, against a gap of 3.04 eV in r²SCAN with spin–orbit coupling.", "Within 0.3 eV of their top, the valence bands have maxima at Γ (one valley) and at the zone-boundary point k = (0, 0, 0.5) (one valley, 0.01 eV lower). Here k is in the reciprocal axes of the conventional cell. Valleys with a barrier of under 15 meV between them count as one.", "The values without an axis are for grains of all orientations side by side. It can conduct under 5% as well along c as it does at best, so the coefficient there is of little use.", "The highest power factor is sought among the dopings of 10¹⁷ to 10²¹ per cm³ that give the coefficient the carriers' own sign, and leave the Fermi level within 0.5 eV of the gap. At 600 and 900 K it is still rising at one of those limits.", "The remaining notes are on the crystal's structure and ground state.", "The crystal lies 41 meV per atom above another structure of this formula, a measured one (COD 1010939) in space group I4_1/amd."]}, "run_times": {"this_property": ["r²SCAN+SOC single point with band energies, 4 runs (12 atoms, 48 k-points): from 12 s (bands at 10 k-points) to 23 s (bands at 70 k-points) on 16 vCPUs (Intel Xeon), summing to 63 s.", "Gaussian-process model of a hybrid's correction to the bands, 3 runs: 1 to 2 s each on 4 vCPUs (AMD EPYC), summing to 4 s.", "HSE06+SOC single point with band energies, 2 runs (12 atoms, 24 k-points, light settings): 1.8 min (bands at 20 k-points) and 1.9 min (bands at 16 k-points) on 16 vCPUs (Intel Xeon).", "BoltzTraP2, band interpolation and Boltzmann transport (12 atoms, 11 bands, 111 irreducible k-points): 4 s on 4 vCPUs (AMD EPYC).", "BoltzTraP2, band interpolation and search for valleys (12 atoms, 11 bands, 111 irreducible k-points): 2 s on 4 vCPUs (AMD EPYC).", "Together these used 77 vCPU-minutes."]}}